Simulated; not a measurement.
{"formula": "Ti2CN", "space_group": "R-3m", "property": "surface energy and work function", "of": {"face": "(1 0 -1 1)", "termination": "half a plane of N, with Ti at 0.64 Å beneath it as cut"}, "method": {"name": "r²SCAN on a slab", "program": "dft", "known_error": "In our r²SCAN tests, work functions were 0.2 eV too low on average and up to 0.7 (37 faces of 16 crystals), and five elements' mean surface energies within 21% of measurement; compounds' are untested."}, "notes": ["The surface stress is rough: in our test on one face of a metal, it went from 0.8 to 1.9 N/m with the mesh and the thickness.", "The cut leaves half of one plane on each side, and a face that ends in a whole plane can have very different values.", "The cut breaks 46.1 Ti–Ti (3.01 to 3.05 Å), 19.7 Ti–N (2.15 Å) and 13.2 Ti–C (2.13 Å) bonds per nm², for the two new faces together.", "The slab is bare and stoichiometric. A learned potential (PET-OMat) chose its cut and starting positions, from which r²SCAN relaxed it. A reconstruction may have been missed, and no other thickness was tried."], "caution": "The crystal's structure or ground state is in some doubt; see the notes after the results.", "values": {"surface_energy_J_per_m2": 2.75, "work_function_eV": 4.09, "tensile_surface_stress_averaged_over_directions_N_per_m": -0.2, "outer_atoms_move_out_from_slab_middle_A": {"N": -0.16}}, "structure": {"cell": {"a": 3.023, "c": 14.855}, "sites": [["Ti", "6c", 0, 0, 0.2508], ["C", "3a", 0, 0, 0], ["N", "3b", 0, 0, 0.5]], "relaxed_in": "r²SCAN", "starting_structure": "a calculated one from the Materials Project", "slab": {"atoms": 48, "thickness_A": 15.5, "surface_cell": {"a": 5.25, "b": 6.05, "gamma": 73.3}}}, "ground_state": {"method": "r²SCAN", "program": "dft", "energy_above_hull_meV_per_atom": 8, "magnetic_order": "none"}, "notes_on_the_results": {"notes": ["Another cut of this face gives 3.16 J/m², as the mean of its two sides.", "Another cut of this face gives 2.96 J/m², as the mean of its two sides.", "The remaining notes are on the crystal's structure and ground state.", "The crystal lies 8 meV per atom above another structure of this formula, one from our own calculations in space group I4_1/amd."]}, "run_times": {"this_property": ["The learned potential PET-OMat, first guess at the structure, which DFT may not use (4 atoms): 8 s on 4 vCPUs (AMD EPYC).", "The learned potential PET-OMat, screening and relaxations of candidate slabs, 3 runs (at most 112 atoms): from 19 s (1 face) to 54 s (12 faces) on 16 vCPUs (Intel Xeon), summing to 1.7 min.", "r²SCAN relaxation in a fixed cell (28 atoms, 72 k-points, cell with vacuum, 5 steps): 3 s on one H100 GPU.", "r²SCAN relaxation in a fixed cell, 4 runs (cell with vacuum): from 16 s (24 atoms, 84 k-points, 5 steps) to 1.7 min (48 atoms, 42 k-points, 6 steps) on 16 vCPUs (AMD EPYC), summing to 4.0 min.", "r²SCAN single point (28 atoms, 162 k-points, cell with vacuum): 3 s on one H100 GPU.", "r²SCAN single point, 2 runs (4 atoms): 39 s (5,022 k-points) and 43 s (5,148 k-points) on 4 vCPUs.", "r²SCAN single point, 6 runs: from 18 s (8 atoms, 2,772 k-points) to 2.1 min (48 atoms, 99 k-points, cell with vacuum) on 16 vCPUs (AMD EPYC), summing to 5.4 min.", "Together these used 3.0 vCPU-hours and 7 s of an H100.", "These runs were for 5 cuts of its faces together."]}}